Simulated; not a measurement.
{"formula": "Mg3Al2Si3O12", "space_group": "Ia-3d", "property": "the elastic constants, and the bulk, shear and Young's moduli", "method": {"name": "small strains, starting from the crystal as relaxed in r²SCAN+D4", "program": "our DFT code", "run_in": "r²SCAN+D4", "as_run": ["Our DFT code strained the relaxed crystal, in r²SCAN+D4."], "in_general": "The cell is strained slightly along each independent direction, its atoms are relaxed, and the elastic constants are read from the stresses, in the ground state's own method and magnetic order. The moduli are Hill's means for a dense polycrystal at 0 K. They say how a perfect crystal gives at first, and nothing of when it yields or breaks. Our DFT code, VASP or ABINIT gives the forces and stresses, and our own scripts fit the constants to them. Outside our DFT code they also relax the atoms, and they correct VASP's stress for its cutoff."}, "notes": ["Our DFT code strained the relaxed crystal, in r²SCAN+D4."], "structure": {"cell": {"a": 11.42}, "sites": [["Mg", "24c", 0.125, 0, 0.25], ["Al", "16a", 0, 0, 0], ["Si", "24d", 0.375, 0, 0.25], ["O", "96h", 0.0329, 0.551, 0.3467]], "relaxed_in": "r²SCAN+D4", "starting_structure": "a measured one from the Crystallography Open Database"}, "values": {"bulk_modulus_in_GPa": 178, "shear_modulus_in_GPa": 96, "Young's_modulus_in_GPa": 244}, "notes_on_the_results": {"notes": ["Elastic constants in GPa (atoms relaxed under strains of about 1%): C₁₁ = 307, C₁₂ = 114, C₄₄ = 95.1.", "A polycrystal, by Hill's mean: bulk modulus 178 GPa, shear modulus 95.8 GPa, Young's modulus 244 GPa, Poisson's ratio 0.27.", "A scan of these strained cells with the program dftd4 found no sharp step in D4."]}, "run_times": {"this_calculation": ["Our DFT code, r²SCAN+D4 relaxation in a fixed cell for the elastic constants, 3 runs (80 atoms, 3×3×3 k-mesh): from 22 s (3 steps) to 35 s (6 steps) on 16 vCPUs, summing to 88 s.", "dftd4, D4 dispersion coefficients under strain (80 atoms): 2 s on 4 vCPUs (AMD EPYC).", "Together these used 24 vCPU-minutes."]}}